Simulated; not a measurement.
{"formula": "Y3FeIn2Al3", "space_group": "P-62m", "property": "magnetic moments under pressure", "method": {"name": "r²SCAN, from cells of slightly less and more volume with the shape and atoms relaxed, at 0 K", "program": "dft", "known_error": "In our tests of r²SCAN on three strongly magnetic metals, the net moment's fall with pressure was within 12% of the measured one in two of them, but three times too small in YFe₂, and in 29 crystals whose d ln m/d ln V was 1 or more, another meta-GGA found no magnetic order in half, and typically differed by a factor of two in the rest."}, "notes": ["The remaining notes are on the crystal's structure and ground state.", "r²SCAN puts the magnetic metals Cr, Fe and Co too low in energy beside many of their compounds, so one that has been made can seem unstable, most of all where that element is among its competing phases.", "r²SCAN can give a metal moments that are too large, or that the real one lacks, and can choose the wrong order."], "caution": "The crystal's structure or ground state is in some doubt; see the notes after the results.", "values": {"log_moment_slope_with_log_volume": 0.97, "hydrostatic_bulk_modulus_GPa": 78.0}, "structure": {"cell": {"a": 7.187, "c": 4.378}, "sites": [["Y", "3f", 0.4021, 0, 0], ["Fe", "1a", 0, 0, 0], ["In", "2d", "1/3", "2/3", 0.5], ["Al", "3g", 0.7753, 0, 0.5]], "relaxed_in": "r²SCAN", "starting_structure": "a calculated one from the Alexandria database"}, "ground_state": {"method": "r²SCAN", "program": "dft", "energy_above_hull_meV_per_atom": 69, "magnetic_order": "antiferromagnetic"}, "notes_on_the_results": {"notes": ["With 2% less and more volume (steps of 0.02 in ln V), and the shape and atoms relaxed, in the same magnetic order, the pressure changes by +1.63 and −1.49 GPa, which is a bulk modulus of 78.0 GPa. Each 1% of volume changes a by 0.36% and c by 0.29%.", "The integral of the spin density's size, which is 0.34 μB per atom, changes by −1.95% when squeezed and by +1.94% when stretched, so d ln m/d ln V is 0.97.", "The remaining notes are on the crystal's structure and ground state.", "In its magnetic order, a distortion shifts atoms by up to 0.04 Å, which is averaged out in the structure that is given."]}, "run_times": {"this_property": ["r²SCAN relaxation in a fixed cell, 8 runs (18 atoms, 240 k-points, spin-polarised): from 40 s (1 step) to 2.3 min (4 steps) on 16 vCPUs (Intel Xeon), summing to 12 min."]}}